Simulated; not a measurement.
{"material": "amorphous Ge₄₀Zr₄₀Hf₂₀ oxide", "nominal_atomic_percent": {"Ge": 13.33, "Hf": 6.67, "O": 66.67, "Zr": 13.33}, "how_its_cells_were_made": "The learned potential PET-MAD-S 1.6 cooled 6 melts of about 98 atoms (starting temperature 3500 to 4100 K) at 77 to 91 K/ps, with its pressure corrected to DFT's, to 45% of their starting temperature, and then to 300 K in a few ps. VASP, in r²SCAN+rVV10 without spin, then relaxed each glass's atoms and volume at 0 K. Springs kept the hot anions from pairing. So fast a quench leaves more disorder than a real glass has, and the composition may really crystallise or unmix.", "cell": "Number 6 of 6. One cell's values scatter about the glass's.", "atoms_in_the_cell": {"Ge": 13, "Hf": 6, "O": 64, "Zr": 13}, "structure": {"method": "A learned potential's quench, last relaxed in r²SCAN+rVV10 by our DFT code.", "cubic_cell_side_angstrom": 10.741, "positions_angstrom": {"Ge": [[10.16, 8.47, 0.23], [8.77, 1.83, 8.45], [5.32, 5.71, 10.59], [4.72, 7.1, 5.74], [1.62, 4.97, 7.33], [2.5, 4.37, 10.2], [7.5, 8.42, 5.42], [5.56, 9.58, 7.33], [1.4, 9.21, 4.07], [6.6, 0.27, 2.71], [5.61, 4.05, 5.99], [8.73, 4.24, 2.28], [1.24, 7.79, 8.71]], "Hf": [[8.55, 2.36, 4.87], [3.47, 1.05, 3.76], [5.48, 3.96, 2.68], [0.5, 0.89, 9.98], [3.04, 6.63, 2.89], [9.74, 4.64, 9.68]], "O": [[9.72, 2.77, 2.91], [6.41, 9.78, 5.82], [2.38, 4.88, 2.48], [4.52, 2.31, 9.47], [3.29, 7.01, 4.81], [5.99, 7.56, 4.55], [8.81, 9.26, 6.4], [10.28, 1.07, 4.89], [1.67, 2.24, 3.49], [1.06, 1.39, 7.22], [8.61, 8.76, 10.15], [0.8, 4.61, 10.67], [2.97, 9.88, 4.0], [10.69, 4.75, 7.79], [1.94, 4.28, 5.81], [5.37, 0.53, 3.87], [10.64, 8.66, 8.01], [6.79, 9.35, 8.6], [7.58, 7.08, 6.62], [2.65, 3.02, 0.53], [0.86, 9.39, 5.69], [4.87, 3.59, 4.52], [5.01, 5.57, 6.51], [9.92, 3.6, 5.54], [3.04, 1.67, 5.67], [4.47, 0.13, 7.62], [0.62, 9.76, 0.12], [2.02, 6.6, 7.7], [2.42, 0.83, 9.56], [4.28, 2.45, 2.39], [10.38, 5.07, 2.55], [7.98, 5.84, 2.8], [3.3, 8.03, 1.52], [9.57, 7.8, 1.67], [5.29, 2.95, 7.3], [3.53, 5.75, 10.5], [6.65, 9.41, 1.92], [7.38, 4.01, 5.75], [8.87, 6.19, 8.59], [9.85, 6.34, 5.37], [0.3, 7.14, 10.11], [9.71, 0.24, 8.66], [8.19, 3.65, 8.37], [2.59, 8.71, 9.22], [7.35, 3.37, 3.13], [5.04, 5.96, 2.69], [5.97, 5.29, 9.03], [4.89, 10.28, 10.55], [1.17, 7.53, 3.46], [8.63, 4.25, 0.54], [5.65, 4.06, 0.55], [0.29, 9.95, 2.95], [2.53, 3.89, 8.48], [3.0, 0.33, 1.59], [10.13, 2.58, 9.4], [7.3, 1.41, 9.41], [6.29, 1.16, 1.2], [8.79, 0.14, 0.88], [6.17, 7.03, 0.56], [4.61, 8.13, 7.13], [8.09, 0.68, 3.56], [0.38, 1.71, 1.04], [8.3, 8.22, 3.87], [8.55, 1.44, 6.72]], "Zr": [[1.03, 3.51, 2.0], [10.34, 10.58, 6.62], [9.93, 6.88, 3.45], [4.22, 1.53, 0.57], [9.91, 0.69, 2.4], [8.9, 5.23, 6.63], [6.22, 3.32, 9.14], [1.06, 2.49, 5.44], [6.68, 7.38, 2.52], [3.08, 9.47, 0.25], [7.08, 10.33, 10.56], [8.59, 8.16, 8.18], [3.32, 1.64, 7.79]]}}, "density": {"method": "The volume that VASP's r²SCAN+rVV10 gave after the learned potential's quench.", "known_error": "It was 4% from the measured density (root mean square) in 45 oxide glasses and dense films.", "g_per_cm3": 5.66}, "thermal_conductivity": {"method": "Calculated by the harmonic theory of Allen and Feldman, in r²SCAN+rVV10 without spin, by our plane-wave PAW DFT code. That relaxed the cell's atoms again at its volume, to 0.003 eV/Å, and found its force constants by perturbation theory, at 500 eV and Γ. They were interpolated to 4×4×4 wavevectors, with the long-ranged forces of the Born charges. A mode's diffusivity sums its couplings to the others by the heat flux, and we gave that sum's delta function a Gaussian's standard deviation of 1.1 meV, which is four spacings of the lower half of the modes. The modes have Bose–Einstein statistics, and the structure is frozen at every temperature. Anharmonicity, the long free paths of sound waves, any electrons' heat and a film's interfaces are left out.", "known_error": "It usually reads low, and it failed its check on films. For about 55 bulk oxide glasses at room temperature, it gave a median 0.8 of the measured value, and 0.65 to 1.1 for eight in ten. About a quarter of those were measured as diffusivities, which we multiplied by our own heat capacities. For 19 oxide and nitride films the median was 0.8 too, but that range was 0.5 to 1.6, and it predicted the changes between one laboratory's films no better than assuming none. In–Zn and In–Ga–Zn oxides read 0.45 to 0.75, and no oxide of Hf or Zr could be checked. Other temperatures are nearly unchecked, and the cold values can be much lower still, as Si₃N₄'s was at 100 K.", "at_300_k_w_per_m_k": 0.789, "along_x_y_and_z_at_300_k_w_per_m_k": [0.761, 0.788, 0.818], "by_temperature_w_per_m_k": {"100 K": 0.408, "150 K": 0.555, "200 K": 0.659, "250 K": 0.735, "300 K": 0.789, "400 K": 0.859, "500 K": 0.899, "600 K": 0.923}}, "dielectric_response": {"method": "Perturbation theory in r²SCAN+rVV10 by our DFT code, on a shifted 2×2×2 mesh, with the ions' part from the harmonic modes at Γ. One soft mode can dominate that part in a cell.", "known_error": "These weren't themselves checked against measurements. In 356 oxide cells both constants were a median 2% above those of a method in VASP, whose static constant erred by about 25% against measured oxides. That one was 1.6 to 1.8 times too high for five of nine films with much La or Zr, and only 0.4 to 0.6 of the four highest measured constants, those of Nb₂O₅, SrTa₂O₆, LaLuO₃ and a bismuth borate.", "electronic_dielectric_constant": 3.89, "static_dielectric_constant": 14.3, "mean_born_charges_e": {"Ge": 3.63, "Hf": 4.93, "O": -2.22, "Zr": 5.04}}, "run_times": ["r²SCAN+rVV10 relaxation, perturbation theory with a field and Allen–Feldman sums in our DFT code (96 atoms): 552 s on 16 vCPUs (AMD EPYC)."]}